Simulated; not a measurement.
{"formula": "ScFe4Ge6", "space_group": "Fmm2", "property": "electric field gradients and quadrupole couplings", "method": {"name": "r²SCAN", "program": "dft", "known_error": "In our tests on 74 crystals, none a known magnet or with a U, 83 quadrupole couplings lay typically 10% from the measured ones, but small ones can be far off, and in four salts with nearly degenerate d orbitals Fe's Mössbauer splittings were mostly 1.6 to 3 times too large."}, "notes": ["The gradients are for atoms at rest. Vzz is the tensor's principal value of largest size. A coupling is the size of eQVzz/h, for the isotope's tabulated quadrupole moment Q (Stone, IAEA, INDC(NDS)-0833, 2021). A site's number counts its element's sites in the structure's order.", "The gradients are those of the magnetic state, whose order, uneven filling of the orbitals or slight distortion can give a site a gradient or an asymmetry that the structure's symmetry forbids. Where it makes a site's atoms differ, the largest is given. An NQR line leaves out the hyperfine field of that order, which would split it.", "The remaining notes are on the crystal's structure and ground state.", "r²SCAN puts the magnetic metals Cr, Fe and Co too low in energy beside many of their compounds, so one that has been made can seem unstable, most of all where that element is among its competing phases.", "r²SCAN can give a metal moments that are too large, or that the real one lacks, and can choose the wrong order."], "caution": "Some of these results are doubtful; see the notes after them.", "values": {"sites": {"Sc": {"Vzz_1e21_V_per_m2": 4.45, "asymmetry": 0.55, "Vzz_axis": "along c", "isotope": "45Sc", "quadrupole_coupling_size_MHz": 23.7, "highest_NQR_line_MHz": 4.92}, "Fe1": {"Vzz_1e21_V_per_m2": 4.79, "asymmetry": 0.41}, "Fe2": {"Vzz_1e21_V_per_m2": 2.22, "asymmetry": 0.92}, "Ge1": {"Vzz_1e21_V_per_m2": 12.6, "asymmetry": 0.69, "isotope": "73Ge", "quadrupole_coupling_size_MHz": 59.7, "highest_NQR_line_MHz": 9.55}, "Ge2": {"Vzz_1e21_V_per_m2": -19.4, "asymmetry": 0.17, "isotope": "73Ge", "quadrupole_coupling_size_MHz": 91.9, "highest_NQR_line_MHz": 15.3}, "Ge3": {"Vzz_1e21_V_per_m2": -17.5, "asymmetry": 0.11, "isotope": "73Ge", "quadrupole_coupling_size_MHz": 82.8, "highest_NQR_line_MHz": 13.8}}}, "structure": {"cell": {"a": 8.651, "b": 8.685, "c": 8.725}, "sites": [["Sc", "4a", 0, 0, 0], ["Fe", "8c", 0, 0.1653, 0.3967], ["Fe", "8d", 0.1662, 0, 0.5632], ["Ge", "8b", 0.25, 0.25, 0.4809], ["Ge", "8c", 0, 0.1753, 0.6907], ["Ge", "8d", 0.1864, 0, 0.2787]], "relaxed_in": "r²SCAN", "starting_structure": "a calculated one from the Alexandria database"}, "ground_state": {"method": "r²SCAN", "program": "dft", "energy_above_hull_meV_per_atom": 141, "magnetic_order": "antiferromagnetic"}, "notes_on_the_results": {"notes": ["At Fe1, Fe2, Ge1, Ge2 and Ge3, a coarser mesh of k-points may change the gradient by up to a quarter, or by 0.04 × 10²¹ V/m² where it is small.", "Where the asymmetry is near 1, Vzz's sign and axis say little.", "The remaining notes are on the crystal's structure and ground state.", "The crystal's relaxation began in space group I-42m with 11 atoms in the primitive cell, and didn't keep that symmetry."]}, "run_times": {"this_property": ["r²SCAN single point with electric field gradients, 2 runs (22 atoms, spin-polarised): 3.9 min (256 k-points) and 5.5 min (576 k-points) on 16 vCPUs (AMD EPYC)."]}}